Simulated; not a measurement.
{"formula": "SrCa4Au5", "space_group": "P4/mmm", "property": "Bader charges", "method": {"name": "r²SCAN, with Bader's analysis of the density", "program": "our DFT code", "known_error": "In our tests on over 100 crystals, our DFT code's and VASP's mean charges of an element differed by 0.01 e in the median, and by about 0.3 e at most, in perchlorates, where our DFT code's match a calculation with all the electrons."}, "notes": ["A Bader charge is not an oxidation state: in a salt it's usually smaller, and in an alloy it also counts how the atoms share the space.", "Our own script averages the atoms' charges, and gives any maximum of the density on a bond between two like atoms of a non-metal or metalloid to those atoms.", "Electrons between the atoms, as in an electride, count as an atom's unless the density has a maximum there.", "The values leave out spin–orbit coupling."], "values": {"mean_charges_e": {"Sr": 1.34, "Ca": 1.39, "Au": -1.38}, "mean_basin_volumes_Å3": {"Sr": 19.1, "Ca": 13.8, "Au": 33.6}}, "structure": {"cell": {"a": 3.659, "c": 18.087}, "sites": [["Sr", "1a", 0, 0, 0], ["Ca", "2g", 0, 0, 0.2065], ["Ca", "2g", 0, 0, 0.4021], ["Au", "1d", 0.5, 0.5, 0.5], ["Au", "2h", 0.5, 0.5, 0.1125], ["Au", "2h", 0.5, 0.5, 0.3037]], "relaxed_in": "r²SCAN", "starting_structure": "a calculated one from the Alexandria database"}, "ground_state": {"method": "r²SCAN", "program": "our DFT code", "energy_above_hull_meV_per_atom": 46, "magnetic_order": "none"}, "run_times": {"this_property": ["Our DFT code, r²SCAN single point with Bader charges (10 atoms, 392 k-points): 30 s on 4 vCPUs (AMD EPYC)."]}}